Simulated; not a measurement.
{"formula": "RbGdBeSe3", "space_group": "Cmcm", "property": "band gap", "method": {"name": "HSE06, without phonons or spin–orbit coupling", "program": "dft", "known_error": "In our tests on 150 semiconductors to which it gave 1 to 4 eV, HSE06 missed the measured gap by 0.3 eV on average, and was up to about 1 eV too narrow in ionic ones."}, "notes": ["Whether the gap is direct is judged in the zone of the magnetic cell, which is twice as large as the crystal's primitive cell and folds its bands.", "HSE06 with spin–orbit coupling isn't set up here for magnets.", "The remaining notes are on the crystal's structure and ground state.", "r²SCAN+rVV10 can choose the wrong magnetic order, or give one to a crystal that really has none."], "values": {"band_gap_eV": 2.92, "gap_type": "indirect", "least_direct_gap_eV": 3.04, "band_gap_with_spin_orbit_eV": null}, "structure": {"cell": {"a": 4.051, "b": 14.943, "c": 10.888}, "sites": [["Rb", "4c", 0, 0.2616, 0.25], ["Gd", "4a", 0, 0, 0], ["Be", "4c", 0, 0.5428, 0.25], ["Se", "4c", 0, 0.9478, 0.25], ["Se", "8f", 0, 0.3773, 0.5779]], "relaxed_in": "r²SCAN+rVV10", "starting_structure": "a calculated one from the Open Quantum Materials Database"}, "ground_state": {"method": "r²SCAN+rVV10", "program": "dft", "energy_above_hull_meV_per_atom": 44, "band_gap_eV": 2.49, "magnetic_order": "antiferromagnetic"}, "run_times": {"this_property": ["HSE06 single point with band energies (24 atoms, 12 k-points, bands at 7 k-points, spin-polarised): 2.1 min on 32 vCPUs (Intel Xeon).", "PBEsol+U single point (24 atoms, 4 k-points, spin-polarised): 17 s on 4 vCPUs (Intel Xeon).", "HSE06 single point (24 atoms, 12 k-points, spin-polarised): 45 s on 32 vCPUs (Intel Xeon).", "Together these used 92 vCPU-minutes."]}}